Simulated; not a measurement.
{"material": "amorphous Si₀.₇B₀.₃O₁.₈₅ on GaN", "family": "amorphous insulators on GaN and silicon carbide", "design": {"channel": "GaN", "host": "Si", "guest": "B", "share": 0.3, "nitrogen": 0}, "what": "one periodic stack of amorphous Si₀.₇B₀.₃O₁.₈₅ and GaN(0001), with two interfaces", "formula": "Ga120B14H18N120O94Si32", "method": "Quenched from the melt with the learned potential PET-MAD, and partly relaxed in r²SCAN with the channel's inner planes held. The barriers use this stack's line-up, HSE06 edges for the channel, and dielectric-dependent PBE0 edges for the vibrating glass. The channel is two mirrored halves, whose backs are capped with hydrogen and face each other across a gap.", "check_against_measurements": {"summary": "Barriers for holes were compared with 18 photoemission values from three groups, mostly of simple oxides on GaN. A change of insulator within one group's values was 0.63 eV off, against 1.03 eV for predicting no change, but among the metal oxides alone it was hardly better than predicting no change. Barriers for electrons failed the same check (1.6 eV off, no better than no change), and oxynitrides, the interface's own dipole and the other properties are unchecked.", "properties": {"barrier for holes": {"bar": "missed, with an error in a change of 0.63 eV, where 0.5 was allowed and predicting no change gives 1.03", "least_change_taken_as_resolved": "0.65 eV"}}, "failed": {"barrier for electrons": "an error in a change of 1.63 eV, against a bar of 0.50 and 1.60 for predicting no change"}}, "known_limit": "Against 12 measured cases on GaN and SiC, ten of this method's conduction edges were within about 0.8 eV, as often high as low. MgO's was about 3 eV too low, and that of an oxide of Al and Ti 1.5 eV too high. So a change in the barrier for electrons between insulators was no better than predicting none.", "caveats": ["By our own rule, a cell is partly crystallised if its cations' strongest Bragg peak is over half a perfect crystal's. Glassy ones have 0.15 to 0.4 of it, and some lie between.", "The hybrid's gaps of these glasses can miss those of real films by about 2 eV either way. Silica's is 9.9 eV against a measured 8.9 (Afanas'ev and Stesmans, 2000), and MgO's barriers on GaN are 2.3 eV for holes and 0.1 for electrons, against a measured 1.2 and 2.8 (Supardan and colleagues, 2019)."], "against_photoemission": "This very pair wasn't compared. In the check's SiO₂ on GaN, the barrier for holes is within 0.1 eV of the median of 2 series of measurements (whose values span 1.2 eV). This design may miss by another amount.", "quench_ps": 13.8, "partly_crystallised": false, "strongest_bragg_peak_of_the_cations": 0.319, "barriers_ev": {"electrons": 4.277, "holes": 2.844}, "r2scan_gap_at_one_k_point_ev": 2.405, "largest_force_left_ev_angstrom": 0.05, "structure_from_learned_potential": {"lattice_angstrom": [[9.567, 5.524, 0.0], [-9.567, 5.524, 0.0], [0.0, 0.0, 47.58]], "sites_fractional": [["Ga", 0.0118, 0.5014, 0.5878], ["Ga", 0.1698, 0.8374, 0.5853], ["Ga", 0.0036, 0.0006, 0.5871], ["Ga", 0.1725, 0.333, 0.5901], ["Ga", 0.3234, 0.6586, 0.586], ["Ga", 0.3336, 0.1651, 0.5908], ["Ga", 0.5021, 0.5027, 0.5909], ["Ga", 0.6669, 0.8266, 0.5904], ["Ga", 0.4902, 0.9917, 0.5931], ["Ga", 0.6718, 0.33, 0.5899], ["Ga", 0.8516, 0.6666, 0.5916], ["Ga", 0.8368, 0.1584, 0.5875], ["N", 0.1675, 0.6689, 0.5727], ["N", 0.3381, 0.0033, 0.5748], ["N", 0.1716, 0.1675, 0.5752], ["N", 0.3362, 0.5, 0.5754], ["N", 0.4969, 0.8279, 0.5781], ["N", 0.5057, 0.3357, 0.5783], ["N", 0.6785, 0.6648, 0.5776], ["N", 0.8314, 0.9935, 0.5749], ["N", 0.6653, 0.1588, 0.5785], ["N", 0.838, 0.4936, 0.5767], ["N", 0.0008, 0.834, 0.5746], ["N", 0.0018, 0.3271, 0.5759], ["Ga", 0.1667, 0.6669, 0.533], ["Ga", 0.3347, 0.0014, 0.5348], ["Ga", 0.168, 0.167, 0.535], ["Ga", 0.3338, 0.4994, 0.5347], ["Ga", 0.5002, 0.8338, 0.5359], ["Ga", 0.5002, 0.3336, 0.5361], ["Ga", 0.6691, 0.6667, 0.5362], ["Ga", 0.833, 0.9988, 0.5345], ["Ga", 0.6656, 0.165, 0.5359], ["Ga", 0.8337, 0.4996, 0.5354], ["Ga", 0.999, 0.8329, 0.5343], ["Ga", 0.0009, 0.3324, 0.5349], ["N", 0.0, 0.5, 0.5217], ["N", 0.1667, 0.8333, 0.5217], ["N", 0.0, 0.0, 0.5217], ["N", 0.1667, 0.3333, 0.5217], ["N", 0.3333, 0.6667, 0.5217], ["N", 0.3333, 0.1667, 0.5217], ["N", 0.5, 0.5, 0.5217], ["N", 0.6667, 0.8333, 0.5217], ["N", 0.5, 0.0, 0.5217], ["N", 0.6667, 0.3333, 0.5217], ["N", 0.8333, 0.6667, 0.5217], ["N", 0.8333, 0.1667, 0.5217], ["Ga", 0.0, 0.5, 0.4805], ["Ga", 0.1667, 0.8333, 0.4805], ["Ga", 0.0, 0.0, 0.4805], ["Ga", 0.1667, 0.3333, 0.4805], ["Ga", 0.3333, 0.6667, 0.4805], ["Ga", 0.3333, 0.1667, 0.4805], ["Ga", 0.5, 0.5, 0.4805], ["Ga", 0.6667, 0.8333, 0.4805], ["Ga", 0.5, 0.0, 0.4805], ["Ga", 0.6667, 0.3333, 0.4805], ["Ga", 0.8333, 0.6667, 0.4805], ["Ga", 0.8333, 0.1667, 0.4805], ["N", 0.1667, 0.6667, 0.4671], ["N", 0.3333, 1.0, 0.4671], ["N", 0.1667, 0.1667, 0.4671], ["N", 0.3333, 0.5, 0.4671], ["N", 0.5, 0.8333, 0.4671], ["N", 0.5, 0.3333, 0.4671], ["N", 0.6667, 0.6667, 0.4671], ["N", 0.8333, 1.0, 0.4671], ["N", 0.6667, 0.1667, 0.4671], ["N", 0.8333, 0.5, 0.4671], ["N", 0.0, 0.8333, 0.4671], ["N", 1.0, 0.3333, 0.4671], ["Ga", 0.1667, 0.6667, 0.4259], ["Ga", 0.3333, 1.0, 0.4259], ["Ga", 0.1667, 0.1667, 0.4259], ["Ga", 0.3333, 0.5, 0.4259], ["Ga", 0.5, 0.8333, 0.4259], ["Ga", 0.5, 0.3333, 0.4259], ["Ga", 0.6667, 0.6667, 0.4259], ["Ga", 0.8333, 1.0, 0.4259], ["Ga", 0.6667, 0.1667, 0.4259], ["Ga", 0.8333, 0.5, 0.4259], ["Ga", 0.0, 0.8333, 0.4259], ["Ga", 1.0, 0.3333, 0.4259], ["N", 0.0, 0.5, 0.4125], ["N", 0.1667, 0.8333, 0.4125], ["N", 0.0, 0.0, 0.4125], ["N", 0.1667, 0.3333, 0.4125], ["N", 0.3333, 0.6667, 0.4125], ["N", 0.3333, 0.1667, 0.4125], ["N", 0.5, 0.5, 0.4125], ["N", 0.6667, 0.8333, 0.4125], ["N", 0.5, 0.0, 0.4125], ["N", 0.6667, 0.3333, 0.4125], ["N", 0.8333, 0.6667, 0.4125], ["N", 0.8333, 0.1667, 0.4125], ["Ga", 0.0, 0.5, 0.3714], ["Ga", 0.1667, 0.8333, 0.3714], ["Ga", 0.0, 0.0, 0.3714], ["Ga", 0.1667, 0.3333, 0.3714], ["Ga", 0.3333, 0.6667, 0.3714], ["Ga", 0.3333, 0.1667, 0.3714], ["Ga", 0.5, 0.5, 0.3714], ["Ga", 0.6667, 0.8333, 0.3714], ["Ga", 0.5, 0.0, 0.3714], ["Ga", 0.6667, 0.3333, 0.3714], ["Ga", 0.8333, 0.6667, 0.3714], ["Ga", 0.8333, 0.1667, 0.3714], ["N", 0.1667, 0.6667, 0.3579], ["N", 0.3333, 1.0, 0.3579], ["N", 0.1667, 0.1667, 0.3579], ["N", 0.3333, 0.5, 0.3579], ["N", 0.5, 0.8333, 0.3579], ["N", 0.5, 0.3333, 0.3579], ["N", 0.6667, 0.6667, 0.3579], ["N", 0.8333, 1.0, 0.3579], ["N", 0.6667, 0.1667, 0.3579], ["N", 0.8333, 0.5, 0.3579], ["N", 0.0, 0.8333, 0.3579], ["N", 1.0, 0.3333, 0.3579], ["H", 0.3333, 1.0, 0.3365], ["H", 0.1667, 0.1667, 0.3365], ["H", 0.3333, 0.5, 0.3365], ["H", 0.5, 0.8333, 0.3365], ["H", 0.6667, 0.6667, 0.3365], ["H", 0.6667, 0.1667, 0.3365], ["H", 0.8333, 0.5, 0.3365], ["H", 0.0, 0.8333, 0.3365], ["H", 1.0, 0.3333, 0.3365], ["Ga", 0.0011, 0.4931, 0.9973], ["Ga", 0.1718, 0.838, 0.9997], ["Ga", 0.0009, 0.9966, 0.0032], ["Ga", 0.1727, 0.3301, 0.9991], ["Ga", 0.3295, 0.6652, 0.9993], ["Ga", 0.3349, 0.1673, 0.0044], ["Ga", 0.497, 0.4995, 0.0031], ["Ga", 0.6646, 0.8372, 0.0003], ["Ga", 0.5009, 0.9981, 0.9975], ["Ga", 0.6603, 0.3325, 0.996], ["Ga", 0.833, 0.6643, 0.0061], ["Ga", 0.8426, 0.1632, 0.9986], ["N", 0.1597, 0.6642, 0.0124], ["N", 0.3381, 0.0008, 0.015], ["N", 0.1674, 0.1641, 0.0156], ["N", 0.3293, 0.5002, 0.0143], ["N", 0.4945, 0.8317, 0.0138], ["N", 0.5029, 0.3344, 0.0155], ["N", 0.6678, 0.67, 0.0131], ["N", 0.8325, 0.9986, 0.0144], ["N", 0.6735, 0.1688, 0.0095], ["N", 0.8321, 0.4953, 0.0114], ["N", 0.0003, 0.8287, 0.0143], ["N", 0.0041, 0.3305, 0.0128], ["Ga", 0.1655, 0.6661, 0.0536], ["Ga", 0.3345, 0.9996, 0.055], ["Ga", 0.1673, 0.1675, 0.0556], ["Ga", 0.3314, 0.5, 0.0547], ["Ga", 0.498, 0.8333, 0.0542], ["Ga", 0.5012, 0.3333, 0.0554], ["Ga", 0.6659, 0.6678, 0.0553], ["Ga", 0.8327, 0.0005, 0.055], ["Ga", 0.6673, 0.1667, 0.0527], ["Ga", 0.8332, 0.4969, 0.0541], ["Ga", 0.0019, 0.8339, 0.0555], ["Ga", 0.0009, 0.3328, 0.0538], ["N", 0.0, 0.5, 0.068], ["N", 0.1667, 0.8333, 0.068], ["N", 0.0, 0.0, 0.068], ["N", 0.1667, 0.3333, 0.068], ["N", 0.3333, 0.6667, 0.068], ["N", 0.3333, 0.1667, 0.068], ["N", 0.5, 0.5, 0.068], ["N", 0.6667, 0.8333, 0.068], ["N", 0.5, 0.0, 0.068], ["N", 0.6667, 0.3333, 0.068], ["N", 0.8333, 0.6667, 0.068], ["N", 0.8333, 0.1667, 0.068], ["Ga", 0.0, 0.5, 0.1092], ["Ga", 0.1667, 0.8333, 0.1092], ["Ga", 0.0, 0.0, 0.1092], ["Ga", 0.1667, 0.3333, 0.1092], ["Ga", 0.3333, 0.6667, 0.1092], ["Ga", 0.3333, 0.1667, 0.1092], ["Ga", 0.5, 0.5, 0.1092], ["Ga", 0.6667, 0.8333, 0.1092], ["Ga", 0.5, 0.0, 0.1092], ["Ga", 0.6667, 0.3333, 0.1092], ["Ga", 0.8333, 0.6667, 0.1092], ["Ga", 0.8333, 0.1667, 0.1092], ["N", 0.1667, 0.6667, 0.1226], ["N", 0.3333, 1.0, 0.1226], ["N", 0.1667, 0.1667, 0.1226], ["N", 0.3333, 0.5, 0.1226], ["N", 0.5, 0.8333, 0.1226], ["N", 0.5, 0.3333, 0.1226], ["N", 0.6667, 0.6667, 0.1226], ["N", 0.8333, 1.0, 0.1226], ["N", 0.6667, 0.1667, 0.1226], ["N", 0.8333, 0.5, 0.1226], ["N", 0.0, 0.8333, 0.1226], ["N", 1.0, 0.3333, 0.1226], ["Ga", 0.1667, 0.6667, 0.1638], ["Ga", 0.3333, 1.0, 0.1638], ["Ga", 0.1667, 0.1667, 0.1638], ["Ga", 0.3333, 0.5, 0.1638], ["Ga", 0.5, 0.8333, 0.1638], ["Ga", 0.5, 0.3333, 0.1638], ["Ga", 0.6667, 0.6667, 0.1638], ["Ga", 0.8333, 1.0, 0.1638], ["Ga", 0.6667, 0.1667, 0.1638], ["Ga", 0.8333, 0.5, 0.1638], ["Ga", 0.0, 0.8333, 0.1638], ["Ga", 1.0, 0.3333, 0.1638], ["N", 0.0, 0.5, 0.1772], ["N", 0.1667, 0.8333, 0.1772], ["N", 0.0, 0.0, 0.1772], ["N", 0.1667, 0.3333, 0.1772], ["N", 0.3333, 0.6667, 0.1772], ["N", 0.3333, 0.1667, 0.1772], ["N", 0.5, 0.5, 0.1772], ["N", 0.6667, 0.8333, 0.1772], ["N", 0.5, 0.0, 0.1772], ["N", 0.6667, 0.3333, 0.1772], ["N", 0.8333, 0.6667, 0.1772], ["N", 0.8333, 0.1667, 0.1772], ["Ga", 0.0, 0.5, 0.2183], ["Ga", 0.1667, 0.8333, 0.2183], ["Ga", 0.0, 0.0, 0.2183], ["Ga", 0.1667, 0.3333, 0.2183], ["Ga", 0.3333, 0.6667, 0.2183], ["Ga", 0.3333, 0.1667, 0.2183], ["Ga", 0.5, 0.5, 0.2183], ["Ga", 0.6667, 0.8333, 0.2183], ["Ga", 0.5, 0.0, 0.2183], ["Ga", 0.6667, 0.3333, 0.2183], ["Ga", 0.8333, 0.6667, 0.2183], ["Ga", 0.8333, 0.1667, 0.2183], ["N", 0.1667, 0.6667, 0.2318], ["N", 0.3333, 1.0, 0.2318], ["N", 0.1667, 0.1667, 0.2318], ["N", 0.3333, 0.5, 0.2318], ["N", 0.5, 0.8333, 0.2318], ["N", 0.5, 0.3333, 0.2318], ["N", 0.6667, 0.6667, 0.2318], ["N", 0.8333, 1.0, 0.2318], ["N", 0.6667, 0.1667, 0.2318], ["N", 0.8333, 0.5, 0.2318], ["N", 0.0, 0.8333, 0.2318], ["N", 1.0, 0.3333, 0.2318], ["H", 0.3333, 1.0, 0.2532], ["H", 0.1667, 0.1667, 0.2532], ["H", 0.3333, 0.5, 0.2532], ["H", 0.5, 0.8333, 0.2532], ["H", 0.6667, 0.6667, 0.2532], ["H", 0.6667, 0.1667, 0.2532], ["H", 0.8333, 0.5, 0.2532], ["H", 0.0, 0.8333, 0.2532], ["H", 1.0, 0.3333, 0.2532], ["Si", 0.6157, 0.1918, 0.6882], ["O", 0.0721, 0.2008, 0.6672], ["O", 0.6213, 0.3638, 0.9598], ["O", 0.402, 0.6125, 0.7368], ["O", 0.7105, 0.7825, 0.7976], ["O", 0.0954, 0.8621, 0.8977], ["O", 0.667, 0.3141, 0.8051], ["O", 0.4721, 0.0227, 0.9605], ["Si", 0.6718, 0.4493, 0.792], ["O", 0.346, 0.8662, 0.8197], ["Si", 0.9394, 0.2578, 0.8808], ["O", 0.4139, 0.3538, 0.9202], ["O", 0.3138, 0.9458, 0.7686], ["Si", 0.473, 0.3514, 0.9511], ["O", 0.5411, 0.4558, 0.8074], ["Si", 0.0522, 0.1349, 0.9491], ["O", 0.2214, 0.103, 0.8707], ["O", 0.038, 0.3906, 0.8041], ["O", 0.3629, 0.3597, 0.6744], ["O", 0.6847, 0.8275, 0.7499], ["O", 0.4656, 0.1244, 0.6749], ["O", 0.9873, 0.5949, 0.8861], ["Si", 0.2164, 0.8597, 0.7417], ["Si", 0.4168, 0.9183, 0.7892], ["O", 0.2298, 0.7229, 0.9133], ["B", 0.7332, 0.8381, 0.6509], ["O", 0.5736, 0.1274, 0.8453], ["O", 0.529, 0.8996, 0.7238], ["O", 0.5772, 0.0565, 0.8923], ["O", 0.9139, 0.1692, 0.9568], ["Si", 0.7851, 0.9647, 0.8603], ["O", 0.9069, 0.7109, 0.8482], ["B", 0.6869, 0.3951, 0.6528], ["O", 0.7476, 0.8189, 0.8738], ["O", 0.5248, 0.4532, 0.7134], ["O", 0.356, 0.1552, 0.628], ["O", 0.2764, 0.3638, 0.7184], ["O", 0.0249, 0.8218, 0.6931], ["O", 0.6385, 0.8817, 0.9652], ["O", 0.4819, 0.3135, 0.8595], ["B", 0.6636, 0.7369, 0.771], ["O", 0.8994, 0.0283, 0.7762], ["O", 0.4889, 0.7868, 0.9254], ["O", 0.6857, 0.8678, 0.6275], ["O", 0.5122, 0.5729, 0.6264], ["O", 0.6871, 0.3605, 0.6803], ["O", 0.3566, 0.3686, 0.7683], ["O", 0.217, 0.7807, 0.8602], ["O", 0.0477, 0.7855, 0.7468], ["O", 0.793, 0.648, 0.7233], ["Si", 0.3359, 0.0279, 0.9508], ["Si", 0.6616, 0.1761, 0.8158], ["O", 0.1706, 0.4426, 0.7637], ["O", 0.6379, 0.9583, 0.8539], ["O", 0.1703, 0.8174, 0.6225], ["B", 0.9608, 0.3098, 0.8259], ["O", 0.9494, 0.3864, 0.6605], ["O", 0.6063, 0.603, 0.7629], ["B", 0.1672, 0.914, 0.6906], ["O", 0.2493, 0.9608, 0.7146], ["Si", 0.3174, 0.256, 0.857], ["Si", 0.6872, 0.7064, 0.8987], ["Si", 0.6795, 0.2173, 0.9024], ["O", 0.1284, 0.5176, 0.6182], ["O", 0.6983, 0.7791, 0.9288], ["Si", 0.3251, 0.6716, 0.9299], ["Si", 0.9521, 0.0781, 0.6482], ["B", 0.2176, 0.7878, 0.8316], ["O", 0.4667, 0.4787, 0.966], ["O", 0.6502, 0.4819, 0.6416], ["O", 0.4526, 0.9802, 0.6307], ["O", 0.8837, 0.0911, 0.8814], ["Si", 0.1025, 0.5171, 0.6521], ["Si", 0.8523, 0.5993, 0.8738], ["Si", 0.9168, 0.3046, 0.94], ["Si", 0.8168, 0.2527, 0.6485], ["O", 0.2603, 0.7434, 0.7336], ["O", 0.0941, 0.6547, 0.6591], ["B", 0.5907, 0.0428, 0.8638], ["O", 0.8242, 0.5839, 0.7991], ["O", 0.9255, 0.6505, 0.6261], ["Si", 0.4123, 0.7622, 0.7411], ["B", 0.6035, 0.3609, 0.8728], ["O", 0.0084, 0.3215, 0.9116], ["B", 0.6144, 0.587, 0.6437], ["O", 0.9948, 0.9914, 0.9657], ["O", 0.3199, 0.0564, 0.9182], ["O", 0.2346, 0.3309, 0.6252], ["O", 0.5319, 0.5846, 0.8906], ["O", 0.608, 0.3116, 0.8991], ["O", 0.2878, 0.4753, 0.808], ["Si", 0.8294, 0.9718, 0.7453], ["Si", 0.6462, 0.5299, 0.7372], ["O", 0.9287, 0.9304, 0.7281], ["Si", 0.8665, 0.9198, 0.8022], ["O", 0.0996, 0.7206, 0.815], ["O", 0.7772, 0.0687, 0.7303], ["O", 0.8734, 0.9914, 0.8317], ["O", 0.6952, 0.7039, 0.6596], ["Si", 0.1793, 0.0311, 0.9016], ["O", 0.9744, 0.8611, 0.8023], ["O", 0.9662, 0.436, 0.9603], ["O", 0.8058, 0.279, 0.8795], ["O", 0.8713, 0.1647, 0.6292], ["O", 0.4382, 0.7977, 0.7746], ["O", 0.5729, 0.0521, 0.7932], ["Si", 0.9434, 0.7921, 0.7228], ["B", 0.1668, 0.4383, 0.7927], ["Si", 0.3822, 0.4588, 0.9013], ["O", 0.2905, 0.3669, 0.8746], ["O", 0.2201, 0.9558, 0.6649], ["O", 0.1726, 0.2803, 0.9622], ["O", 0.3587, 0.1845, 0.9643], ["O", 0.7241, 0.3197, 0.632], ["O", 0.2864, 0.6499, 0.9626], ["B", 0.6072, 0.8165, 0.94], ["O", 0.0234, 0.3258, 0.8518], ["B", 0.3907, 0.392, 0.7022], ["O", 0.7516, 0.2354, 0.9326], ["Si", 0.2227, 0.3419, 0.6583], ["O", 0.1946, 0.9006, 0.9636], ["B", 0.6407, 0.0338, 0.7251], ["Si", 0.9491, 0.7147, 0.8155], ["Si", 0.1351, 0.7413, 0.8899], ["O", 0.8218, 0.2131, 0.8215], ["O", 0.0075, 0.0168, 0.6249], ["O", 0.0986, 0.1005, 0.9187], ["Si", 0.3678, 0.0436, 0.6477], ["Si", 0.3749, 0.3913, 0.8022], ["O", 0.8323, 0.9513, 0.6667], ["O", 0.7158, 0.1452, 0.6714], ["O", 0.7893, 0.6418, 0.9001], ["O", 0.6631, 0.4214, 0.7577], ["B", 0.0604, 0.7136, 0.636], ["O", 0.2127, 0.4817, 0.6671], ["O", 0.7247, 0.4588, 0.8602], ["O", 0.2993, 0.5254, 0.9164], ["O", 0.2913, 0.2567, 0.8233], ["Si", 0.3028, 0.4502, 0.7473], ["O", 0.6182, 0.1445, 0.72]]}, "structure_after_r2scan": {"lattice_angstrom": [[9.567, 5.524, 0.0], [-9.567, 5.524, 0.0], [0.0, 0.0, 47.58]], "sites_fractional": [["Ga", 0.0063, 0.4984, 0.5878], ["Ga", 0.1677, 0.834, 0.5871], ["Ga", 0.0032, 0.0037, 0.5877], ["Ga", 0.1706, 0.3337, 0.5899], ["Ga", 0.3332, 0.6655, 0.584], ["Ga", 0.3322, 0.1661, 0.5902], ["Ga", 0.5014, 0.5052, 0.5909], ["Ga", 0.6679, 0.8308, 0.5904], ["Ga", 0.4894, 0.9964, 0.5936], ["Ga", 0.6725, 0.3353, 0.5905], ["Ga", 0.8476, 0.6713, 0.5915], ["Ga", 0.8364, 0.1624, 0.5888], ["N", 0.1684, 0.6651, 0.5738], ["N", 0.3341, 0.0011, 0.5753], ["N", 0.1711, 0.1697, 0.5751], ["N", 0.336, 0.5011, 0.5751], ["N", 0.5007, 0.8358, 0.5776], ["N", 0.5053, 0.3375, 0.5784], ["N", 0.6765, 0.6681, 0.5773], ["N", 0.832, 0.9981, 0.5752], ["N", 0.6653, 0.1632, 0.5791], ["N", 0.8372, 0.4988, 0.5767], ["N", 0.0027, 0.8375, 0.575], ["N", 0.0012, 0.3273, 0.5754], ["Ga", 0.1663, 0.6666, 0.5336], ["Ga", 0.3338, 0.0006, 0.5351], ["Ga", 0.1676, 0.1671, 0.535], ["Ga", 0.3335, 0.4988, 0.5344], ["Ga", 0.5015, 0.8357, 0.5355], ["Ga", 0.5005, 0.334, 0.5362], ["Ga", 0.669, 0.6672, 0.5361], ["Ga", 0.8334, 0.9998, 0.5349], ["Ga", 0.6659, 0.1657, 0.5363], ["Ga", 0.8334, 0.5003, 0.5355], ["Ga", 0.9996, 0.8338, 0.5348], ["Ga", 0.0006, 0.332, 0.5349], ["N", 0.0, 0.5, 0.5217], ["N", 0.1667, 0.8333, 0.5217], ["N", 0.0, 0.0, 0.5217], ["N", 0.1667, 0.3333, 0.5217], ["N", 0.3333, 0.6667, 0.5217], ["N", 0.3333, 0.1667, 0.5217], ["N", 0.5, 0.5, 0.5217], ["N", 0.6667, 0.8333, 0.5217], ["N", 0.5, 0.0, 0.5217], ["N", 0.6667, 0.3333, 0.5217], ["N", 0.8333, 0.6667, 0.5217], ["N", 0.8333, 0.1667, 0.5217], ["Ga", 0.0, 0.5, 0.4805], ["Ga", 0.1667, 0.8333, 0.4805], ["Ga", 0.0, 0.0, 0.4805], ["Ga", 0.1667, 0.3333, 0.4805], ["Ga", 0.3333, 0.6667, 0.4805], ["Ga", 0.3333, 0.1667, 0.4805], ["Ga", 0.5, 0.5, 0.4805], ["Ga", 0.6667, 0.8333, 0.4805], ["Ga", 0.5, 0.0, 0.4805], ["Ga", 0.6667, 0.3333, 0.4805], ["Ga", 0.8333, 0.6667, 0.4805], ["Ga", 0.8333, 0.1667, 0.4805], ["N", 0.1667, 0.6667, 0.4671], ["N", 0.3333, 1.0, 0.4671], ["N", 0.1667, 0.1667, 0.4671], ["N", 0.3333, 0.5, 0.4671], ["N", 0.5, 0.8333, 0.4671], ["N", 0.5, 0.3333, 0.4671], ["N", 0.6667, 0.6667, 0.4671], ["N", 0.8333, 1.0, 0.4671], ["N", 0.6667, 0.1667, 0.4671], ["N", 0.8333, 0.5, 0.4671], ["N", 0.0, 0.8333, 0.4671], ["N", 1.0, 0.3333, 0.4671], ["Ga", 0.1667, 0.6667, 0.4259], ["Ga", 0.3333, 1.0, 0.4259], ["Ga", 0.1667, 0.1667, 0.4259], ["Ga", 0.3333, 0.5, 0.4259], ["Ga", 0.5, 0.8333, 0.4259], ["Ga", 0.5, 0.3333, 0.4259], ["Ga", 0.6667, 0.6667, 0.4259], ["Ga", 0.8333, 1.0, 0.4259], ["Ga", 0.6667, 0.1667, 0.4259], ["Ga", 0.8333, 0.5, 0.4259], ["Ga", 0.0, 0.8333, 0.4259], ["Ga", 1.0, 0.3333, 0.4259], ["N", 0.0, 0.5, 0.4125], ["N", 0.1667, 0.8333, 0.4125], ["N", 0.0, 0.0, 0.4125], ["N", 0.1667, 0.3333, 0.4125], ["N", 0.3333, 0.6667, 0.4125], ["N", 0.3333, 0.1667, 0.4125], ["N", 0.5, 0.5, 0.4125], ["N", 0.6667, 0.8333, 0.4125], ["N", 0.5, 0.0, 0.4125], ["N", 0.6667, 0.3333, 0.4125], ["N", 0.8333, 0.6667, 0.4125], ["N", 0.8333, 0.1667, 0.4125], ["Ga", 0.0, 0.5, 0.3714], ["Ga", 0.1667, 0.8333, 0.3714], ["Ga", 0.0, 0.0, 0.3714], ["Ga", 0.1667, 0.3333, 0.3714], ["Ga", 0.3333, 0.6667, 0.3714], ["Ga", 0.3333, 0.1667, 0.3714], ["Ga", 0.5, 0.5, 0.3714], ["Ga", 0.6667, 0.8333, 0.3714], ["Ga", 0.5, 0.0, 0.3714], ["Ga", 0.6667, 0.3333, 0.3714], ["Ga", 0.8333, 0.6667, 0.3714], ["Ga", 0.8333, 0.1667, 0.3714], ["N", 0.1667, 0.6667, 0.3579], ["N", 0.3333, 1.0, 0.3579], ["N", 0.1667, 0.1667, 0.3579], ["N", 0.3333, 0.5, 0.3579], ["N", 0.5, 0.8333, 0.3579], ["N", 0.5, 0.3333, 0.3579], ["N", 0.6667, 0.6667, 0.3579], ["N", 0.8333, 1.0, 0.3579], ["N", 0.6667, 0.1667, 0.3579], ["N", 0.8333, 0.5, 0.3579], ["N", 0.0, 0.8333, 0.3579], ["N", 1.0, 0.3333, 0.3579], ["H", 0.3333, 1.0, 0.3365], ["H", 0.1667, 0.1667, 0.3365], ["H", 0.3333, 0.5, 0.3365], ["H", 0.5, 0.8333, 0.3365], ["H", 0.6667, 0.6667, 0.3365], ["H", 0.6667, 0.1667, 0.3365], ["H", 0.8333, 0.5, 0.3365], ["H", 0.0, 0.8333, 0.3365], ["H", 1.0, 0.3333, 0.3365], ["Ga", 0.9978, 0.4934, 0.9976], ["Ga", 0.1697, 0.8381, 0.9996], ["Ga", 0.9988, 0.9973, 0.0029], ["Ga", 0.1699, 0.3305, 0.9992], ["Ga", 0.3266, 0.6659, 0.9994], ["Ga", 0.3329, 0.1675, 0.0045], ["Ga", 0.4947, 0.5006, 0.003], ["Ga", 0.6621, 0.839, 0.0002], ["Ga", 0.4989, 0.9983, 0.9968], ["Ga", 0.6572, 0.3338, 0.9959], ["Ga", 0.8314, 0.6656, 0.0058], ["Ga", 0.8397, 0.1641, 0.9985], ["N", 0.1571, 0.6644, 0.0126], ["N", 0.3365, 0.0013, 0.0149], ["N", 0.1656, 0.1646, 0.0155], ["N", 0.327, 0.5008, 0.0143], ["N", 0.492, 0.8324, 0.0138], ["N", 0.5006, 0.3353, 0.0155], ["N", 0.666, 0.6714, 0.013], ["N", 0.8307, 0.9996, 0.0144], ["N", 0.6706, 0.1695, 0.0094], ["N", 0.8291, 0.4957, 0.0115], ["N", 0.999, 0.8301, 0.0143], ["N", 0.0018, 0.3308, 0.0129], ["Ga", 0.1652, 0.6662, 0.0537], ["Ga", 0.3345, 0.9997, 0.0549], ["Ga", 0.167, 0.1675, 0.0555], ["Ga", 0.331, 0.5, 0.0547], ["Ga", 0.4976, 0.8335, 0.0542], ["Ga", 0.5009, 0.3333, 0.0554], ["Ga", 0.6656, 0.668, 0.0551], ["Ga", 0.8325, 0.0007, 0.0549], ["Ga", 0.6668, 0.1666, 0.0525], ["Ga", 0.8328, 0.497, 0.054], ["Ga", 0.0018, 0.8341, 0.0554], ["Ga", 0.0005, 0.3327, 0.0539], ["N", 0.0, 0.5, 0.068], ["N", 0.1667, 0.8333, 0.068], ["N", 0.0, 0.0, 0.068], ["N", 0.1667, 0.3333, 0.068], ["N", 0.3333, 0.6667, 0.068], ["N", 0.3333, 0.1667, 0.068], ["N", 0.5, 0.5, 0.068], ["N", 0.6667, 0.8333, 0.068], ["N", 0.5, 0.0, 0.068], ["N", 0.6667, 0.3333, 0.068], ["N", 0.8333, 0.6667, 0.068], ["N", 0.8333, 0.1667, 0.068], ["Ga", 0.0, 0.5, 0.1092], ["Ga", 0.1667, 0.8333, 0.1092], ["Ga", 0.0, 0.0, 0.1092], ["Ga", 0.1667, 0.3333, 0.1092], ["Ga", 0.3333, 0.6667, 0.1092], ["Ga", 0.3333, 0.1667, 0.1092], ["Ga", 0.5, 0.5, 0.1092], ["Ga", 0.6667, 0.8333, 0.1092], ["Ga", 0.5, 0.0, 0.1092], ["Ga", 0.6667, 0.3333, 0.1092], ["Ga", 0.8333, 0.6667, 0.1092], ["Ga", 0.8333, 0.1667, 0.1092], ["N", 0.1667, 0.6667, 0.1226], ["N", 0.3333, 1.0, 0.1226], ["N", 0.1667, 0.1667, 0.1226], ["N", 0.3333, 0.5, 0.1226], ["N", 0.5, 0.8333, 0.1226], ["N", 0.5, 0.3333, 0.1226], ["N", 0.6667, 0.6667, 0.1226], ["N", 0.8333, 1.0, 0.1226], ["N", 0.6667, 0.1667, 0.1226], ["N", 0.8333, 0.5, 0.1226], ["N", 0.0, 0.8333, 0.1226], ["N", 1.0, 0.3333, 0.1226], ["Ga", 0.1667, 0.6667, 0.1638], ["Ga", 0.3333, 1.0, 0.1638], ["Ga", 0.1667, 0.1667, 0.1638], ["Ga", 0.3333, 0.5, 0.1638], ["Ga", 0.5, 0.8333, 0.1638], ["Ga", 0.5, 0.3333, 0.1638], ["Ga", 0.6667, 0.6667, 0.1638], ["Ga", 0.8333, 1.0, 0.1638], ["Ga", 0.6667, 0.1667, 0.1638], ["Ga", 0.8333, 0.5, 0.1638], ["Ga", 0.0, 0.8333, 0.1638], ["Ga", 1.0, 0.3333, 0.1638], ["N", 0.0, 0.5, 0.1772], ["N", 0.1667, 0.8333, 0.1772], ["N", 0.0, 0.0, 0.1772], ["N", 0.1667, 0.3333, 0.1772], ["N", 0.3333, 0.6667, 0.1772], ["N", 0.3333, 0.1667, 0.1772], ["N", 0.5, 0.5, 0.1772], ["N", 0.6667, 0.8333, 0.1772], ["N", 0.5, 0.0, 0.1772], ["N", 0.6667, 0.3333, 0.1772], ["N", 0.8333, 0.6667, 0.1772], ["N", 0.8333, 0.1667, 0.1772], ["Ga", 0.0, 0.5, 0.2183], ["Ga", 0.1667, 0.8333, 0.2183], ["Ga", 0.0, 0.0, 0.2183], ["Ga", 0.1667, 0.3333, 0.2183], ["Ga", 0.3333, 0.6667, 0.2183], ["Ga", 0.3333, 0.1667, 0.2183], ["Ga", 0.5, 0.5, 0.2183], ["Ga", 0.6667, 0.8333, 0.2183], ["Ga", 0.5, 0.0, 0.2183], ["Ga", 0.6667, 0.3333, 0.2183], ["Ga", 0.8333, 0.6667, 0.2183], ["Ga", 0.8333, 0.1667, 0.2183], ["N", 0.1667, 0.6667, 0.2318], ["N", 0.3333, 1.0, 0.2318], ["N", 0.1667, 0.1667, 0.2318], ["N", 0.3333, 0.5, 0.2318], ["N", 0.5, 0.8333, 0.2318], ["N", 0.5, 0.3333, 0.2318], ["N", 0.6667, 0.6667, 0.2318], ["N", 0.8333, 1.0, 0.2318], ["N", 0.6667, 0.1667, 0.2318], ["N", 0.8333, 0.5, 0.2318], ["N", 0.0, 0.8333, 0.2318], ["N", 1.0, 0.3333, 0.2318], ["H", 0.3333, 1.0, 0.2532], ["H", 0.1667, 0.1667, 0.2532], ["H", 0.3333, 0.5, 0.2532], ["H", 0.5, 0.8333, 0.2532], ["H", 0.6667, 0.6667, 0.2532], ["H", 0.6667, 0.1667, 0.2532], ["H", 0.8333, 0.5, 0.2532], ["H", 0.0, 0.8333, 0.2532], ["H", 1.0, 0.3333, 0.2532], ["Si", 0.5945, 0.1979, 0.6886], ["O", 0.0656, 0.2095, 0.6677], ["O", 0.6136, 0.3624, 0.9597], ["O", 0.3865, 0.6279, 0.738], ["O", 0.695, 0.7906, 0.7994], ["O", 0.0856, 0.8648, 0.8981], ["O", 0.6471, 0.3219, 0.8063], ["O", 0.4655, 0.0242, 0.9601], ["Si", 0.6565, 0.4591, 0.793], ["O", 0.3265, 0.8902, 0.8198], ["Si", 0.9277, 0.2626, 0.8811], ["O", 0.4016, 0.3525, 0.9206], ["O", 0.3018, 0.966, 0.7677], ["Si", 0.4657, 0.3512, 0.9512], ["O", 0.5271, 0.4691, 0.8081], ["Si", 0.0462, 0.1375, 0.949], ["O", 0.2125, 0.1052, 0.8706], ["O", 0.0221, 0.4, 0.8048], ["O", 0.3525, 0.3804, 0.675], ["O", 0.6654, 0.8432, 0.7526], ["O", 0.4447, 0.1351, 0.6752], ["O", 0.9789, 0.5986, 0.886], ["Si", 0.2023, 0.8771, 0.7413], ["Si", 0.3987, 0.9349, 0.7894], ["O", 0.2222, 0.7263, 0.9133], ["B", 0.7252, 0.8454, 0.6514], ["O", 0.5618, 0.1313, 0.846], ["O", 0.5113, 0.9147, 0.7258], ["O", 0.5677, 0.0608, 0.893], ["O", 0.9085, 0.171, 0.9563], ["Si", 0.7701, 0.9667, 0.8624], ["O", 0.8917, 0.7167, 0.8496], ["B", 0.6771, 0.4038, 0.6534], ["O", 0.7348, 0.8249, 0.8774], ["O", 0.5126, 0.4694, 0.7142], ["O", 0.3358, 0.1563, 0.6277], ["O", 0.2643, 0.3809, 0.7191], ["O", 0.0072, 0.8425, 0.6931], ["O", 0.6331, 0.8888, 0.9656], ["O", 0.4713, 0.3163, 0.8599], ["B", 0.647, 0.749, 0.7727], ["O", 0.8838, 0.0373, 0.7786], ["O", 0.4838, 0.7944, 0.9254], ["O", 0.6835, 0.876, 0.6271], ["O", 0.5071, 0.5833, 0.6253], ["O", 0.6703, 0.3664, 0.6808], ["O", 0.3416, 0.3812, 0.7691], ["O", 0.2089, 0.7873, 0.8605], ["O", 0.0348, 0.8079, 0.7466], ["O", 0.7794, 0.6646, 0.7243], ["Si", 0.3287, 0.0288, 0.9507], ["Si", 0.6465, 0.1851, 0.8162], ["O", 0.157, 0.4563, 0.7648], ["O", 0.6241, 0.9598, 0.8546], ["O", 0.1562, 0.787, 0.6232], ["B", 0.9451, 0.3158, 0.8262], ["O", 0.922, 0.372, 0.67], ["O", 0.5913, 0.6169, 0.7635], ["B", 0.1505, 0.9237, 0.6898], ["O", 0.2354, 0.9727, 0.7133], ["Si", 0.3073, 0.26, 0.8573], ["Si", 0.6762, 0.7042, 0.9006], ["Si", 0.67, 0.2211, 0.903], ["O", 0.0459, 0.477, 0.6232], ["O", 0.6807, 0.7662, 0.9316], ["Si", 0.3199, 0.678, 0.9299], ["Si", 0.9444, 0.0873, 0.6489], ["B", 0.2028, 0.7997, 0.8322], ["O", 0.462, 0.4795, 0.9661], ["O", 0.6382, 0.4884, 0.6419], ["O", 0.4405, 0.989, 0.6306], ["O", 0.8683, 0.0957, 0.8831], ["Si", 0.0605, 0.5065, 0.6565], ["Si", 0.8421, 0.6028, 0.8747], ["Si", 0.9095, 0.3067, 0.94], ["Si", 0.8017, 0.2547, 0.6512], ["O", 0.2421, 0.7569, 0.7341], ["O", 0.0495, 0.6442, 0.6621], ["B", 0.5785, 0.0461, 0.8644], ["O", 0.81, 0.5911, 0.8002], ["O", 0.9054, 0.6745, 0.6279], ["Si", 0.3935, 0.7759, 0.7425], ["B", 0.5925, 0.3639, 0.8735], ["O", 0.0009, 0.3287, 0.9115], ["B", 0.6044, 0.5951, 0.6439], ["O", 0.9903, 0.994, 0.9655], ["O", 0.3116, 0.0579, 0.9182], ["O", 0.2267, 0.3492, 0.6257], ["O", 0.5239, 0.582, 0.891], ["O", 0.5967, 0.3137, 0.8998], ["O", 0.2712, 0.4823, 0.8092], ["Si", 0.8109, 0.9862, 0.7477], ["Si", 0.6333, 0.545, 0.7381], ["O", 0.9067, 0.9453, 0.7291], ["Si", 0.8514, 0.9262, 0.8041], ["O", 0.0836, 0.7264, 0.8162], ["O", 0.7586, 0.0846, 0.7334], ["O", 0.86, 0.9934, 0.8342], ["O", 0.6807, 0.7104, 0.6605], ["Si", 0.1714, 0.034, 0.9016], ["O", 0.9588, 0.8671, 0.8034], ["O", 0.96, 0.4366, 0.9607], ["O", 0.7955, 0.286, 0.88], ["O", 0.8614, 0.1728, 0.6311], ["O", 0.4136, 0.808, 0.7761], ["O", 0.5573, 0.0643, 0.7931], ["Si", 0.9274, 0.8112, 0.7232], ["B", 0.1518, 0.4484, 0.7937], ["Si", 0.3727, 0.4598, 0.9019], ["O", 0.2792, 0.369, 0.8753], ["O", 0.2028, 0.9519, 0.6635], ["O", 0.1665, 0.2824, 0.9622], ["O", 0.3514, 0.1847, 0.9644], ["O", 0.7224, 0.3326, 0.6332], ["O", 0.2848, 0.6589, 0.9627], ["B", 0.5981, 0.8181, 0.941], ["O", 0.0088, 0.326, 0.8518], ["B", 0.379, 0.4103, 0.703], ["O", 0.7442, 0.2374, 0.9329], ["Si", 0.2102, 0.3565, 0.6588], ["O", 0.1887, 0.9007, 0.9636], ["B", 0.6229, 0.0486, 0.7272], ["Si", 0.9339, 0.7212, 0.8168], ["Si", 0.1264, 0.745, 0.8902], ["O", 0.8062, 0.2209, 0.8215], ["O", 0.0011, 0.0305, 0.625], ["O", 0.0908, 0.104, 0.9183], ["Si", 0.3536, 0.0497, 0.6479], ["Si", 0.3603, 0.4012, 0.8031], ["O", 0.8243, 0.959, 0.6671], ["O", 0.6833, 0.14, 0.6709], ["O", 0.7818, 0.644, 0.9016], ["O", 0.6492, 0.4354, 0.7586], ["B", 0.0356, 0.7083, 0.6375], ["O", 0.1907, 0.4904, 0.6675], ["O", 0.7139, 0.463, 0.8612], ["O", 0.294, 0.5308, 0.917], ["O", 0.2803, 0.2642, 0.8237], ["Si", 0.2894, 0.465, 0.7483], ["O", 0.6004, 0.158, 0.7206]]}, "definitions": "The barrier for holes is the channel's valence edge less the insulator's, and that for electrons is the insulator's conduction edge less the channel's. By our own rule, the glass's valence edge passes over one filled level for every 20 anions, which in oxides usually puts it 0.2 to 0.7 eV under the highest, and with nitrogen can put it further. Its conduction edge passes over up to as many empty levels that are spread over fewer than ten atoms.", "run_times": ["r²SCAN and HSE06 on the channel's crystal (4 atoms): 11 s on 16 vCPUs (Intel Xeon).", "melt, quench and vibrations of the glass with PET-MAD, 6 runs (114 atoms): 1,410 to 1,624 s each on 4 vCPUs (Intel Xeon).", "r²SCAN relaxation of the glass in the DFT code, 6 runs (114 atoms): 111 to 487 s each on 16 vCPUs (AMD EPYC, Intel Xeon).", "levels of the glass in the DFT code, once with HSE06 and twice with dielectric-dependent PBE0, 6 runs (114 atoms): 190 to 343 s each on 16 vCPUs (AMD EPYC).", "melt and quench of the insulator on the channel with PET-MAD, 10 runs (308 atoms): 949 to 1,938 s each on 16 vCPUs (AMD EPYC, Intel Xeon).", "r²SCAN relaxation of the stack in the DFT code, 10 runs (398 atoms): 405 to 682 s each on 16 vCPUs (AMD EPYC, Intel Xeon)."]}